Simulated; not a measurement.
{"property": "binding of a point defect to a dislocation", "host": "GaAs", "host_structure": "zinc-blende", "dislocation": "perfect 60° dislocation", "burgers_vector": "1/2⟨110⟩, 4.01 Å long", "line": "⟨110⟩", "glide_plane": "{111}", "core": "Ga core", "form": "glide set, with a 5/7 ring and a single period (rings as seen along the line)", "defect": "interstitial Ni", "series": ["Interstitials at the perfect 60° dislocation (Ga core) in GaAs, by defect", "Interstitial Ni at the dislocations of GaAs, by dislocation"], "definition": "The defect's energy in the perfect crystal less that at its best place found at the core, each over the same cell without it, so that a positive value means attraction. The defect is defined by the atoms added and removed, and may take any shape. The main value has the Fermi level at the middle of each method's own gap, and on each side the charge that HSE06 makes stable there, among those found. The cores' own bands keep their filling.", "cell": "A periodic cell of 576 atoms, 16.0 Å long along the line, has two straight dislocations of opposite sign. Each lies 20 Å from the nearest other, and the cell was strained to cancel its mean stress, except along the line. They were begun undissociated, and the cell is too small for widely split partials. The two cores are chemically unlike, and can carry opposite charges, which shifts each one's electrostatic potential. One dislocation takes the defect.", "method": "Plane-wave PAW DFT in our DFT code, at 0 K, with no vibrations or spin–orbit coupling. Every run has a cutoff of 330 eV (the middle of its fade, and below the program's default for many elements), with our DFT code's larger frozen core for As, and Gaussian smearing of 0.01 eV. r²SCAN relaxed the structures, at its own lattice. The values in HSE06 and a dielectric-dependent r²SCAN hybrid (8.6% exact exchange, which is 1/ε∞ in r²SCAN) are single points on those. Each supercell's energy follows our DFT code's search for lower electronic states, magnetic ones included. The reference is a perfect supercell of 576 atoms with the same length along the line. Forces are under 0.02 eV/Å, at the k-point (¼, ¼, ¼). Charged cells have Kumagai and Oba's correction, with r²SCAN's static permittivity (a mean of 13.7), and the two cells are aligned by the potential at the atoms farthest from the cores. A charge counts only where our own test finds its carriers bound to the defect, and not spread through the cell or along a core. A carrier that only a hybrid's own relaxation would trap is missed.", "search": "At the core the learned potential PET-OMat made 96 relaxations, from unlike hollows and other places and from random leaps. At each charge of the main search another learned potential relaxed 76 starts. In 160 more in all, the interstitial had changed places with a near atom. DFT relaxed 26 structures: the lowest of those, and at other charges its own lowest and some with a bond opened, and some for their likeness to the crystal's best. The perfect crystal was searched likewise, with 7 in DFT.", "known_errors": "This kind of calculation missed its small check against measurements. In Si, r²SCAN binds neutral O 44% and neutral B 90% more strongly than measured, and neutral Au 53% more weakly, though measurements average over sites. A weaker check of sites, mostly against images of nitride alloys, passed with 9 of 10: in eight cases in GaN, AlN and diamond (four from one experiment) r²SCAN puts the solute on the observed side of the core, as its size alone would, and in GaN it picks the dislocation that gathers more Al, but not the one that gathers more Mg. Binding energies in other hosts, and the charge levels, are unchecked. In 15 repeats, a cell with 1.8 times the atoms changed r²SCAN's binding by 0.025 eV (3%) on average, and by up to 0.08 eV (20%) for a charged dopant in GaAs. In 5, a longer line changed it by 0.016 eV (1%) on average. In 29 random cases, two searches from different seeds, one twice as wide and neither with exchanges of atoms, gave main values within 0.05 eV in 25. For a vacancy and an interstitial in SiC they differed by 0.6 and 0.7 eV (19 and 66%). In 6 cases the energy at some charge differed by over 0.1 eV, so the other charges and the levels are less sure. On 67 bindings in 14 semiconductors, r²SCAN in VASP differed by 0.024 eV (2%) on average, and at most by 0.18 eV (43%), for Cu in InP. That leaves out five in which VASP ended in another spin state, and those in which it gave no value. In 58 tests of r²SCAN, PBEsol and RPBE on small cells, these settings gave forces within 0.5% of those at 600 eV with the default cores.", "charge": {"at_the_core": 0, "in_the_perfect_crystal": 0}, "binding_energy_eV": {"r²SCAN": 0.85, "HSE06": 0.77, "dielectric-dependent r²SCAN hybrid": 0.78}, "agreement": "All find attraction. They span 0.08 eV, or 10% of their mean size.", "by_charge": {"+2": {"r²SCAN at the core": "leaves holes in a band", "r²SCAN in the perfect crystal": "leaves holes in a band"}, "+1": {"r²SCAN at the core": "3 As + 2 Ga at 2.27–2.41 Å, 1.0 μB, but not stable while the clean core is neutral, so the core itself may hold these carriers", "r²SCAN in the perfect crystal": "3 As + 3 Ga at 2.35–2.50 Å, 1.0 μB"}, "0": {"r²SCAN at the core": "2 As + 4 Ga at 2.38–2.55 Å, 0.0 μB", "r²SCAN in the perfect crystal": "3 As + 3 Ga at 2.39–2.43 Å, 0.0 μB", "binding_eV": {"r²SCAN": 0.85, "HSE06": 0.77}}, "−1": {"r²SCAN at the core": "4 Ga + 2 As at 2.41–2.67 Å, 1.0 μB", "r²SCAN in the perfect crystal": "not calculated"}, "−2": {"r²SCAN at the core": "2 Ga + 3 As at 2.26–2.34 Å, 0.0 μB, but not stable while the clean core is neutral, so the core itself may hold these carriers", "r²SCAN in the perfect crystal": "leaves electrons in a band"}}, "charge_levels": {"about": "Transitions between the charges that count, in eV above the perfect crystal's valence edge, so with no shallow, hydrogen-like ones. HSE06 has only the charges that r²SCAN makes stable, or nearly so, in or near its gap, at the core or in the crystal. The core's are given only within the window in which the clean core stays neutral, as judged by the clean array's bands and by opening or forming a bond to trap two carriers, with like trials of one.", "r²SCAN": {"crystal's_gap": 0.96, "in_the_perfect_crystal": {"+1/0": 0.17}, "window": [0.16, 0.72], "at_the_core": "none found", "binding_eV_with_the_Fermi_level_at_the_window's_ends": [0.84, 0.85]}, "HSE06": {"crystal's_gap": 1.36, "in_the_perfect_crystal": {"+1/0": 0.6}, "window": [0.17, 1.08], "at_the_core": {"0/−1": 0.82}, "binding_eV_with_the_Fermi_level_at_the_window's_ends": [0.34, 1.03]}}, "by_place": {"about": "r²SCAN's binding at each unlike place that it relaxed, with the charge 0 there and in the perfect crystal. It leaves out 1 where the defect didn't hold that charge or the other dislocation changed, which may be lower.", "columns": ["x from the core's middle (Å)", "y", "the clean site's volume (% over the crystal's)", "nearest atoms", "binding (eV)"], "rows": [[0.9, 1.0, 4.3, "2 As + 4 Ga at 2.38–2.55 Å", 0.85], [1.1, -0.8, 9.8, "4 Ga + 2 As at 2.41–2.56 Å", 0.8], [-1.4, 1.2, 5.1, "3 Ga + 3 As at 2.30–2.78 Å", 0.77], [4.0, 0.1, 0.2, "3 As + 2 Ga at 2.30–2.56 Å", 0.57], [-2.9, -3.2, 7.4, "3 Ga + 3 As at 2.31–2.88 Å", 0.29], [-3.7, -4.5, 4.0, "3 Ga + 3 As at 2.30–2.80 Å", 0.21]]}, "structures_in_r²SCAN": {"about": "Of the main states. Atoms are given in Å from the guest, with z along the line, and at the core y normal to {111}. The crystal's nearest neighbours are 2.45 Å apart. An interstitial's clean site is the six nearest atoms of the clean cell. A Löwdin charge depends on its basis, and suits only a comparison of the two places.", "clean_core": {"period_ang": 4.01, "in_8.02_ang_of_line": {"rings_of_3_4_5_or_7_atoms": {"5": 2, "7": 6}, "atoms_without_their_four_usual_neighbours": {"Ga bonded to 2 As and 1 Ga": 2, "Ga bonded to 3 As and 1 Ga": 2}}, "shortest_and_longest_bonds_ang": {"Ga–As": [2.38, 2.65], "Ga–Ga": [2.42, 2.42]}, "least_and_greatest_bond_angle_deg": [93, 143]}, "at_the_core": {"ang_from_the_core's_middle": 1.4, "side": "the extra half-plane's (compressed)", "clean_site's_Voronoi_volume_percent_over_the_crystal's": 4.3, "electron's_potential_energy_at_the_clean_site_over_the_far_atoms'_eV": 0.01, "nearest_atoms": "2 As + 4 Ga at 2.38–2.55 Å", "host_atoms_that_moved_over_0.3_bonds": 1, "Lowdin_charge_e": 0.59, "moment_added_to_the_cell_muB": 0.0, "atoms": ["Ni 0.00 0.00 0.00", "As -1.33 1.92 0.43", "Ga -1.09 -0.30 2.13", "Ga 1.42 -0.17 -2.01", "Ga -1.08 0.02 -2.22", "As 2.11 -1.32 0.01", "Ga 1.45 -0.12 2.10", "Ga 0.82 2.99 0.32", "As 1.92 2.18 -1.72", "As -3.07 -1.31 1.20", "As 1.85 2.23 2.35", "Ga 1.47 -3.76 -0.19", "Ga -2.52 2.93 -1.47", "As -1.40 2.10 -3.48", "As -3.00 -1.29 -2.81", "Ga -4.27 -0.46 -0.89"]}, "in_the_perfect_crystal": {"nearest_atoms": "3 As + 3 Ga at 2.39–2.43 Å", "host_atoms_that_moved_over_0.3_bonds": 0, "Lowdin_charge_e": 0.48, "moment_added_to_the_cell_muB": 0.0, "relaxation_volume_from_the_cell's_pressure_ang3": 7.4, "atoms": ["Ni 0.00 0.00 0.00", "As -0.11 1.21 2.05", "As -0.11 1.21 -2.05", "As 1.07 -2.14 0.00", "Ga -1.34 2.02 0.00", "Ga -0.16 -1.31 -2.04", "Ga -0.16 -1.31 2.04", "As 3.33 1.18 0.00", "Ga 2.20 2.01 -2.02", "Ga 2.20 2.01 2.02", "Ga 3.37 -1.28 0.00", "Ga -3.60 -1.27 0.00", "As -3.64 1.18 0.00", "As -2.47 -2.11 -2.02", "As -2.47 -2.11 2.02"]}}, "run_times": ["r²SCAN relaxation of the host alone in the dipole's cell, with a search for lower electronic states, in our DFT code (576 atoms): 45 s on one H200.", "a search of a defect's sites and shapes, with the learned potential PET-OMat, 2 runs (576 atoms): 184 to 389 s each on 16 vCPUs (AMD EPYC, Intel Xeon).", "r²SCAN relaxation of the defect in the dipole's cell, with a search for lower electronic states, in our DFT code, 26 runs (577 atoms): 92 to 248 s each on one H100.", "relaxations with a learned potential, and not DFT, 13 runs (577 atoms): 6 to 14 s each on one shared H100.", "r²SCAN relaxation of the host after the guest has left, in the dipole's cell, with a search for lower electronic states, in our DFT code, 4 runs (576 atoms): 53 to 72 s each on one H100.", "HSE06 single point of the defect in the dipole's cell, with a search for lower electronic states, in our DFT code, 5 runs (577 atoms): 162 to 428 s each on one H100.", "HSE06 single point of the host alone in the dipole's cell, with a search for lower electronic states, in our DFT code (576 atoms): 92 s on one H200.", "r²SCAN relaxation of carriers that the clean core traps, in the dipole's cell, with a search for lower electronic states, in our DFT code, 5 runs (576 atoms): 67 to 129 s each on one H100.", "r²SCAN relaxation of carriers that the clean core traps, in the dipole's cell, with a search for lower electronic states, in our DFT code (576 atoms): 73 s on one H200.", "dielectric-dependent r²SCAN hybrid single point of the defect in the dipole's cell, with a search for lower electronic states, in our DFT code (577 atoms): 320 s on one H100.", "dielectric-dependent r²SCAN hybrid single point of the host alone in the dipole's cell, with a search for lower electronic states, in our DFT code (576 atoms): 111 s on one H200.", "r²SCAN relaxation of the host alone in the perfect supercell, with a search for lower electronic states, in our DFT code (576 atoms): 41 s on one H100.", "r²SCAN relaxation of the defect in the perfect supercell, with a search for lower electronic states, in our DFT code, 6 runs (577 atoms): 60 to 193 s each on one H200.", "r²SCAN relaxation of the defect in the perfect supercell, with a search for lower electronic states, in our DFT code (577 atoms): 120 s on one H100.", "HSE06 single point of the defect in the perfect supercell, with a search for lower electronic states, in our DFT code, 2 runs (577 atoms): 115 to 360 s each on one H200.", "HSE06 single point of the host alone in the perfect supercell, with a search for lower electronic states, in our DFT code (576 atoms): 87 s on one H200.", "dielectric-dependent r²SCAN hybrid single point of the defect in the perfect supercell, with a search for lower electronic states, in our DFT code (577 atoms): 143 s on one H200.", "dielectric-dependent r²SCAN hybrid single point of the host alone in the perfect supercell, with a search for lower electronic states, in our DFT code (576 atoms): 114 s on one H200."]}